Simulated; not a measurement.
{"formula": "BaMnBiF", "space_group": "P4/nmm", "property": "surface energy and band edges", "of": {"face": "(0 0 1)", "terminations": ["Bi, with 2 Mn at 1.70 Å beneath it as cut", "Ba, with 2 F at 1.39 Å beneath it as cut"]}, "method": {"name": "r²SCAN+rVV10 on a slab", "program": "dft"}, "notes": ["The cut breaks 19.5 Ba–Bi (3.67 Å) bonds per nm², for the two new faces together.", "The slab's two sides differ, so its energy and stress are their means, and any pair of numbers is in the order of the terminations.", "The slab is bare and stoichiometric. A learned potential (PET-OMat) chose its cut.", "The values leave out spin–orbit coupling.", "The remaining notes are on the crystal's structure and ground state.", "Without spin–orbit coupling, the gap in r²SCAN+rVV10 of a compound of Pb, Bi or Po can be far wider than the real one, as it is in PbTe and Bi₂Te₃.", "With spin–orbit coupling a gap in r²SCAN+rVV10 is usually too narrow, so it needn't be nearer the real one than the gap without.", "r²SCAN+rVV10 can choose the wrong magnetic order, or give one to a crystal that really has none."], "caution": "Some of these results are doubtful; see the notes after them.", "values": {"mean_surface_energy_J_per_m2": null, "ionisation_energy_eV": null, "electron_affinity_eV": null}, "structure": {"origin_choice": 2, "cell": {"a": 4.526, "c": 9.79}, "sites": [["Ba", "2c", 0.25, 0.25, 0.358], ["Mn", "2a", 0.75, 0.25, 0], ["Bi", "2c", 0.25, 0.25, 0.8259], ["F", "2b", 0.75, 0.25, 0.5]], "relaxed_in": "r²SCAN+rVV10", "starting_structure": "a calculated one from the Open Quantum Materials Database", "slab": {"atoms": 32, "thickness_A": 39.2, "surface_cell": {"a": 4.53, "b": 4.53, "gamma": 90.0}}}, "ground_state": {"method": "r²SCAN+rVV10", "program": "dft", "energy_above_hull_meV_per_atom": 0, "magnetic_order": "antiferromagnetic"}, "notes_on_the_results": {"notes": ["Those differ slightly, which adds to the error of any difference between the runs, and can by itself fail a check.", "As cut, the slab has an electric field inside, from a polar cut or from charge that passes between its sides, and it wasn't relaxed. Another termination of this face needn't have one. Such a field tilts a slab's levels, and makes its energy depend on its thickness. So its figures are unreliable, and none is given as a value."], "on_the_method": {"known_error": "None applies, since it gives no value."}}, "run_times": {"this_property": ["The learned potential PET-OMat, first guess at the structure, which DFT may not use (16 atoms): 7 s on 4 vCPUs (Intel Xeon).", "The learned potential PET-OMat, screening and relaxations of candidate slabs, 5 runs (at most 96 atoms): from 50 s (1 face) to 2.6 min (12 faces) on 16 vCPUs, summing to 6.2 min.", "r²SCAN+rVV10 single point, 15 runs (spin-polarised): from 12 s (16 atoms, 91 k-points) to 8.7 min (32 atoms, 144 k-points, cell with vacuum) on 16 vCPUs, summing to 31 min.", "r²SCAN+rVV10 single point (16 atoms, 50 k-points, spin-polarised): 10 s on 4 vCPUs (Intel Xeon).", "r²SCAN+rVV10 relaxation in a fixed cell, 6 runs (spin-polarised, cell with vacuum): from 68 s (48 atoms, 4 k-points, 5 steps) to 5.5 min (80 atoms, 10 k-points, 5 steps) on 16 vCPUs (Intel Xeon), summing to 19 min.", "r²SCAN+rVV10 single point with band energies, 3 runs (bands at 13 k-points, spin-polarised, cell with vacuum): from 4.2 min (80 atoms, 14 k-points) to 13 min (96 atoms, 7 k-points) on 16 vCPUs (Intel Xeon), summing to 22 min.", "r²SCAN+rVV10 single point with band energies (16 atoms, 36 k-points, bands at 1 k-point, spin-polarised): 10 s on 4 vCPUs (Intel Xeon).", "HSE06 single point, 4 runs (spin-polarised): from 27 s (16 atoms, 36 k-points) to 32 min (64 atoms, 4 k-points, cell with vacuum) on 16 vCPUs, summing to 49 min.", "PBEsol+U single point (16 atoms, 16 k-points, spin-polarised): 10 s on 4 vCPUs (Intel Xeon 6975P-C).", "HSE06 single point (16 atoms, 36 k-points, spin-polarised): 2.4 min on 16 vCPUs (AMD EPYC).", "Together these used 35 vCPU-hours.", "These runs were for 4 cuts of its faces together."]}}